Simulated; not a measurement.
{"formula": "CrNi5Ir6", "space_group": "C2/m", "property": "magnetic ground state among collinear orders", "method": {"name": "r²SCAN", "program": "dft", "known_error": "On metals of V to Ni other than oxides and halides in our tests, it told rightly whether a magnet has a net moment or is an antiferromagnet in 82 of 96, made strong magnets' net moments 14% too large on average, and gave moments to 13 of 22 that have no magnetic order. Its competing phases and elements may have used any of our builds. Put on one zero, their energies agreed within 0.13 meV per atom in nine of ten, but about one magnetic run in fifty ended in another state."}, "notes": ["The moments are spins alone, and a site's is that within a sphere whose radius is about 0.4 of its atom's shortest bond.", "A label such as Ni1 counts that element's sites, in the structure's order.", "The values with spin–orbit coupling rest on a further run, with no atom moved and the spins started along c. All the others leave it out.", "Moments that are too large can reverse the polarisation's sign, as they do in iron.", "r²SCAN puts the magnetic metals Cr, Fe and Co too low in energy beside many of their compounds, so one that has been made can seem unstable, most of all where that element is among its competing phases.", "In our tests r²SCAN made most magnetic metals' net moments too large, a few by over half. A weak moment can be several times too large, and even a large one may not be real."], "caution": "Some of these results are doubtful; see the notes after them.", "values": {"magnetic_order": "ferrimagnetic", "kind_of_order_is_decided_in_this_method": false, "net_moment_μB_per_formula_unit": 0.56, "magnetisation_T": 0.043, "site_moments_μB": {"Cr": -1.91, "Ni1": 0.71, "Ni2": 0.55, "Ni3": -0.22, "Ir1": 0.24, "Ir2": 0.19}, "spin_polarisation_at_fermi_level_percent": -15, "with_spin_orbit": {"sizes_of_spin_moments_μB": {"Cr": 1.95, "Ni": {"from": 0.12, "to": 0.63}, "Ir": 0.18}, "net_spin_moment_μB_per_formula_unit": 0.23}, "without_it_on_the_same_k_points": {"sizes_of_spin_moments_μB": {"Cr": 1.92, "Ni": {"from": 0.23, "to": 0.72}, "Ir": 0.2}, "net_spin_moment_μB_per_formula_unit": 0.44}, "list_of_orders": [{"order": "spins opposed in none of the Cr–Ni1 pairs at 2.66 Å, all of the Cr–Cr pairs at 4.45 Å, none at 5.32 Å and none of the Cr–Ni1 pairs at 6.40 Å (0.4 μB on Ni)", "energy_meV_per_magnetic_atom": -6.5}, {"order": "the ground state's order (spins opposed in all of the Cr–Ni1 pairs at 2.66 Å, none of the Cr–Cr pairs at 4.45 Å, none at 5.32 Å and all of the Cr–Ni1 pairs at 6.40 Å)", "energy_meV_per_magnetic_atom": -6.4}, {"order": "spins opposed in all of the Cr–Ni1 pairs at 2.66 Å, none of the Cr–Cr pairs at 4.45 Å, none at 5.32 Å and none of the Cr–Ni1 pairs at 6.40 Å", "energy_meV_per_magnetic_atom": -1.2}, {"order": "parallel spins on Cr with Ni3 opposed (0.5 μB on Ni)", "energy_meV_per_magnetic_atom": 0}]}, "structure": {"cell": {"a": 12.795, "b": 5.326, "c": 4.441, "beta": 93.02}, "sites": [["Cr", "2a", 0, 0, 0], ["Ni", "2b", 0, 0.5, 0], ["Ni", "4i", 0.1629, 0, 0.6687], ["Ni", "4i", 0.3338, 0, 0.3326], ["Ir", "4h", 0, 0.2521, 0.5], ["Ir", "8j", 0.1673, 0.2507, 0.1675]], "relaxed_in": "r²SCAN", "starting_structure": "a calculated one from the Alexandria database"}, "ground_state": {"method": "r²SCAN", "program": "dft", "energy_above_hull_meV_per_atom": 92}, "notes_on_the_results": {"notes": ["By their coarse meshes of k-points, the list's energies can be several meV off.", "The polarisation is averaged over about 0.1 eV, and is negative since it favours the minority spin.", "The magnetic order is undecided, since the lowest states are too close to rank with confidence. One of them has opposed spins and no net moment, and the values are for another. Spins are opposed in all of the Cr–Ni2 pairs at 2.61 Å and in all of the Cr–Ni1 pairs at 2.66 Å.", "This is the lowest state found from eight collinear starts. The list's distances and energies, per magnetic atom, are from rougher runs with fewer k-points, on the structure relaxed from parallel spins. With the two compared states relaxed and with the full k-points, this state lies 7.6 meV per magnetic atom below the state whose large Cr spins are parallel. The order that is lowest in the list ends 0.7 meV per magnetic atom above this one. The list leaves out further states, from −0.9 up. The atoms that count as magnetic here are all of the Cr and 3/5 of the Ni."]}}